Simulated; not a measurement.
{"formula": "CoTiO3", "space_group": "R-3", "property": "relaxed structure and ground state", "method": {"name": "rev-vdW-DF2", "program": "VASP 6.6.1", "in_general": "The crystal is relaxed with density functional theory in VASP, a plane-wave PAW code, using rev-vdW-DF2, a nonlocal van der Waals functional, with spin. DFT starts from a learned potential's guess (PET-MAD or PET-OMat) where that lies near the starting structure, and from the starting structure too where the guess goes far. A few collinear magnetic orders are tried wherever a moment survives, and the relaxation keeps the starting symmetry unless such an order lowers it. All this is at 0 K, for perfectly ordered crystals, without zero-point energy, spin–orbit coupling or a Hubbard U. VASP gives the energies, forces and stresses, and our own optimiser moves the atoms and the cell, with the stress corrected for the finite cutoff.", "caveats": ["This functional's exchange is a GGA's, which makes a magnetic insulator's gap far too narrow, or closes it. In our test rev-vdW-DF2 gave NiCl₂ 1.0 eV, where HSE06 gave 4.2.", "The ground state's runs didn't search the filling of the open d or f shell, so a state of lower energy, perhaps with a gap, may have been missed."]}, "notes": ["This functional's exchange is a GGA's, which makes a magnetic insulator's gap far too narrow, or closes it. In our test rev-vdW-DF2 gave NiCl₂ 1.0 eV, where HSE06 gave 4.2."], "structure": {"cell": {"a": 5.027, "c": 13.9}, "sites": [["Co", "6c", 0, 0, 0.149], ["Ti", "6c", 0, 0, 0.3545], ["O", "18f", 0.0181, 0.3647, 0.9199]], "relaxed_in": "rev-vdW-DF2", "starting_structure": "a measured one from the Crystallography Open Database", "before_relaxation": {"space_group": "R-3", "cell": {"a": 5.065, "c": 13.92}, "sites": [["Co", "6c", 0, 0, 0.1451], ["Ti", "6c", 0, 0, 0.3535], ["O", "18f", 0.0203, 0.3777, 0.9217]]}}, "values": {"volume_Å3_per_atom": 10.14, "density_g_per_cm3": 5.07, "formation_energy_eV_per_atom": -2.242, "band_gap_eV": 0.0, "magnetic_order": "antiferromagnetic", "net_spin_moment_μB_per_formula_unit": 0.0, "largest_atomic_spin_moment_μB": 2.41}, "measured": ["Measured at an unlisted temperature: a = 5.065 Å and c = 13.920 Å (Newnham et al., Acta Crystallographica 17, 240, 1964; COD 2310633). The relaxed volume is 1.6% smaller. In the measured cell, the relaxed fractional coordinates put every atom within 0.07 Å of its measured place."], "notes_on_the_results": {"notes": ["Relaxed CoTiO₃: space group R-3, 10 atoms in the primitive cell, 10.14 Å³ per atom, 5.07 g/cm³", "Neighbours: Co has 6 O (3 at 2.03 and 3 at 2.12 Å) [CoO₆ octahedron, angles 79 to 100°]. Ti has 6 O (3 at 1.88 and 3 at 2.09 Å) [TiO₆ octahedron, uneven bonds, angles 80 to 102°]. O has 2 Ti at 1.88 and 2.09 Å and 2 Co at 2.03 and 2.12 Å. The shortest Co–Ti distance is 2.86 Å, Co–Co 2.94 Å and Ti–Ti 2.96 Å.", "Formation energy: −2.242 eV per atom, from ferromagnetic hcp Co (space group P6_3/mmc), ω-Ti (space group P6/mmm; rev-vdW-DF2 puts this form 11 meV per atom lower than hcp Ti) and O₂ molecules.", "Magnetism: undecided, since the lowest states are too close to rank with confidence. One has a net moment of 3.0 μB per formula unit, and the results here are for another, which is antiferromagnetic, with no net moment. Spins are parallel out to 2.94 Å, and opposed in all of the Co–Co pairs at 4.14 Å and in none at 5.03 Å. The spins form alternating (001) layers, 4.6 Å apart. The moments within atomic spheres, whose radii are about 0.4 of each atom's shortest bond and so grow with it, are Co ±2.41, Ti ±0.06, O ±0.09 μB.", "This is the lowest state found from 14 collinear starts. On the structure relaxed from parallel spins, rougher runs with fewer k-points give the states these energies in meV per Co, by the share of Co–Co pairs that are opposed: this order (none at 2.94 Å and all at 4.14 Å), −5.3; parallel, 0; 1/6 at 2.94 Å and all at 4.14 Å, +13.1; 1/3 at 2.94 Å and none at 4.14 Å, +28; all at 2.94 Å and all at 4.14 Å, +100. With the full k-points, and relaxed only where that promised a gain, this state lies 4.8 meV per Co below parallel spins. Relaxing this order promised next to no gain, so its structure is the one to which the parallel start relaxed. The list leaves out further states, from +29 up.", "The Co ions lie on a symmetry axis with their d level partly filled. Uniform strains that split it led to no clearly lower state, but no run started from a Jahn–Teller distortion that alternates from ion to ion. So rev-vdW-DF2 could have missed a gap that needs such a distortion, or an order of the orbitals or charges.", "Band gap (rev-vdW-DF2): none, so it is a metal. The density of states at the Fermi level, averaged over about 0.1 eV, is 0.42 per eV per atom."]}, "run_times": {"this_calculation": ["VASP, rev-vdW-DF2 single point, 13 runs (10 atoms): from 56 s (4×4×4 k-mesh, spin-polarised, light settings) to 13 min (98 k-points, spin-polarised, light settings) on 16 vCPUs, summing to 39 min.", "VASP, rev-vdW-DF2 single point, 12 runs (spin-polarised): from 2.2 min (20 atoms, 81 k-points, light settings) to 25 min (40 atoms, 64 k-points, light settings) on 32 vCPUs, summing to 97 min.", "The learned potential PET-OMat, finite-difference Hessian to precondition DFT's relaxation, 3 runs: from 8 s (10 atoms) to 13 s (20 atoms) on 4 vCPUs (AMD EPYC), summing to 32 s.", "VASP, rev-vdW-DF2 relaxation, 2 runs (10 atoms, 6×6×6 k-mesh): 6.3 min (6 steps) and 8.0 min (spin-polarised, 4 steps) on 16 vCPUs.", "VASP, rev-vdW-DF2 relaxation (20 atoms, 96 k-points, spin-polarised, 7 steps): 32 min on 32 vCPUs (Intel Xeon).", "VASP, rev-vdW-DF2 single point with band energies (20 atoms, 256 k-points, bands at 118 k-points, spin-polarised): 25 min on 32 vCPUs (AMD EPYC).", "Together these used 96 vCPU-hours."]}}